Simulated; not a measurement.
{"formula": "Zr2At3Cl3", "space_group": "Amm2", "property": "relaxed structure and formation energy", "method": {"name": "r²SCAN+rVV10", "program": "our DFT code", "known_error": "On crystals of molecules or chains in our tests, it missed measured formation enthalpies by 0.07 eV per atom and volumes by 3% on average."}, "notes": ["The values with spin–orbit coupling rest on a further run, with no atom moved. All the others leave it out. In our tests on six compounds, our DFT code and VASP differed by 0.01 eV per atom on average in the coupling's effect on the formation energy.", "The hull is built from a list of measured and predicted phases of these elements, in the same method. Most of those were relaxed by a learned potential and then loosely by DFT, which in a few left the potential's cell as it was.", "A label such as At1 counts that element's sites, in the structure's order.", "Our list of phases has no other structure of this formula, so none was compared.", "Nearly all the compounds of At from which the hull is built are copies of like elements' compounds, so a missing competing phase is likelier than usual.", "Spin–orbit coupling, left out unless a result names it, is strong in At. In our r²SCAN tests it raised four astatides' formation energies by 0.2 eV per At atom, lowered KAtF₄'s by as much, and narrowed the astatides' gaps by up to 0.9 eV.", "Astatine has no stable isotope, so this crystal is radioactive."], "caution": "Some of these results are doubtful; see the notes after them.", "values": {"formation_energy_eV_per_atom": -1.447, "energy_above_hull_meV_per_atom": 29, "band_gap_eV": 0.23, "gap_is_direct": false, "least_direct_gap_eV": 0.36, "density_g_per_cm3": 5.41, "volume_Å3_per_atom": 35.24, "magnetic_order": "none", "formation_energy_with_spin_orbit_eV_per_atom": -1.38, "band_gap_with_spin_orbit_eV": 0.21, "least_direct_gap_with_spin_orbit_eV": 0.35, "dimensions_of_bonding": 1, "is_polar": true, "nearest_neighbours_Å": {"Zr–Cl": 2.56, "Zr–At": 2.96}, "neighbours": {"Zr": "3 Cl (2 at 2.56 and 1 at 2.60 Å), 3 At (1 at 2.96 and 2 at 3.00 Å) and 2 Zr at 2.99 and 3.31 Å [ZrCl₃At₃ octahedron, angles 84 to 97°]", "At1": "2 Zr at 2.96 Å (61° apart)", "At2": "2 Zr at 3.00 Å (67° apart)", "Cl1": "2 Zr at 2.60 Å (79° apart)", "Cl2": "2 Zr at 2.56 Å (72° apart)"}, "lowest_mixture_of_other_formulas": [{"formula": "ZrAt3", "space_group": "Pmmn", "share_of_atoms": 0.5, "formation_energy_eV_per_atom": -0.836, "structure_is_by_analogy": true}, {"formula": "ZrCl4", "space_group": "P2/c", "share_of_atoms": 0.312, "formation_energy_eV_per_atom": -2.161, "structure_is_from": "the Materials Project"}, {"formula": "ZrCl2", "space_group": "R3m", "share_of_atoms": 0.188, "formation_energy_eV_per_atom": -2.04, "structure_is_from": "the Materials Project"}], "energy_above_that_mixture_meV_per_atom": 29}, "structure": {"cell": {"a": 6.298, "b": 12.189, "c": 7.346}, "sites": [["Zr", "4c", 0.2374, 0, 0], ["At", "2a", 0, 0, 0.3483], ["At", "4e", 0.5, 0.1845, 0.1484], ["Cl", "2b", 0.5, 0, 0.7264], ["Cl", "4d", 0, 0.1399, 0.8395]], "relaxed_in": "r²SCAN+rVV10", "before_relaxation": {"source": "a guess, made by putting other elements into another crystal's structure, with its cell estimated from like compounds, by learned potentials and a fit to DFT's volumes", "space_group": "Amm2", "cell": {"a": 6.341, "b": 13.231, "c": 7.713}, "sites": [["Zr", "4c", 0.2391, 0, 0], ["At", "2a", 0, 0, 0.334], ["At", "4e", 0.5, 0.173, 0.1436], ["Cl", "2b", 0.5, 0, 0.7413], ["Cl", "4d", 0, 0.1296, 0.8521]]}}, "notes_on_the_results": {"notes": ["DFT reaches this structure both by itself and after a learned potential has taken the relaxation's first steps. No distortion of lower symmetry was looked for, except any that an order of spins or orbitals brings, so the crystal may be unstable against one.", "With a gap as narrow as this crystal's, r²SCAN+rVV10 can put the wrong valley lowest, as it does in Ge.", "Through its 3 Cl, Zr shares an edge with 1 Zr, and a corner with 1 Zr (Zr–Cl–Zr 79°). That count leaves out At.", "The strongest bonds, judged by their lengths, form chains, and the shortest contact between those is At–Cl at 3.89 Å.", "The formation energy is relative to ω-Zr (lower in r²SCAN+rVV10 than its usual form), solid At₂ (a calculated form, as the solid has never been made) and Cl₂ molecules.", "The relaxed crystal is itself among the listed phases, one built by analogy with a form of Zr₂I₃Cl₃.", "No lower state came from starting with parallel or opposed spins.", "The band gap is indirect, from a point near k = (0.5, 1, 0.28) to the zone-boundary point k = (0, 0.5, 0.5). The least direct gap lies at a point near k = (0.5, 0, 0.61). Here k is in the reciprocal axes of the conventional cell.", "Spin–orbit coupling changes the gap by at most a third, and on average narrows the direct gaps by under a third of the least one, so the bands are taken not to be inverted by it.", "In r²SCAN+rVV10, a gap as narrow as this crystal's is often half the real one, or less."]}, "run_times": {"relaxation_and_ground_state": ["The learned potential PET-MAD, first guess at the structure, which DFT may not use (8 atoms): 11 s on 4 vCPUs (AMD EPYC).", "Our DFT code, r²SCAN+rVV10 single point, 8 runs (8 atoms): from 17 s (48 k-points, light settings) to 2.4 min (36 k-points, spin-polarised) on 4 vCPUs (Intel Xeon), summing to 9.3 min.", "Our DFT code, r²SCAN+rVV10 relaxation, unconverged (8 atoms, 48 k-points, 30 steps): 16 min on 4 vCPUs (Intel Xeon).", "Our DFT code, r²SCAN+rVV10 relaxation, 2 runs (8 atoms): 35 s (72 k-points, 2 steps) and 77 s (120 k-points, 11 steps) on 16 vCPUs.", "Our DFT code, r²SCAN+rVV10 relaxation, 2 runs (8 atoms, 36 k-points): 3.8 min (12 steps) and 4.6 min (10 steps) on 4 vCPUs (Intel Xeon).", "Our DFT code, r²SCAN+rVV10 single point with band energies (8 atoms, 96 k-points, bands at 97 k-points): 34 s on 16 vCPUs (Intel Xeon).", "Our DFT code, r²SCAN+rVV10 single point with band energies (8 atoms, 96 k-points, bands at 44 k-points): 59 s on 4 vCPUs (Intel Xeon).", "Our DFT code, r²SCAN+rVV10+SOC single point with band energies, 2 runs (8 atoms, 48 k-points): 66 s (bands at 13 k-points) and 2.3 min (with a search for the band edges over many further k-points) on 16 vCPUs.", "Together these used 3.9 vCPU-hours."]}}